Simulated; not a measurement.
{"formula": "Na4Al3Si3O12Cl", "space_group": "P-43n", "property": "electronic permittivity and Born charges", "method": {"name": "HSE06 perturbation theory, with the ions held, on the structure from r²SCAN", "program": "dft", "known_error": "In our tests of HSE06 on 19 crystals without moments, the electronic permittivity was typically 2% from the measured one, and at worst 35% too low."}, "notes": ["The indices and the reflectance, at normal incidence, hold well below the gap and above the vibrations, and the polarisability is by Clausius and Mossotti's relation.", "Tensors have x along a and y in the plane of a and b, and a Born tensor is that of the atom at its site's listed position, with a row for each direction of the field.", "The structure's stability wasn't tested in HSE06.", "The remaining notes are on the crystal's structure and ground state.", "The gap in r²SCAN is typically 20 to 30% too narrow, by our tests."], "caution": "The crystal's structure or ground state is in some doubt; see the notes after the results.", "structure": {"cell": {"a": 8.867}, "sites": [["Na", "8e", 0.1771, 0.1771, 0.1771], ["Al", "6c", 0.25, 0.5, 0], ["Si", "6d", 0.25, 0, 0.5], ["O", "24i", 0.0641, 0.3612, 0.649], ["Cl", "2a", 0, 0, 0]], "relaxed_in": "r²SCAN", "starting_structure": "a measured one from the Crystallography Open Database"}, "values": {"electronic_permittivity": 2.16, "refractive_index": 1.47, "principal_refractive_indices": [1.471, 1.471, 1.471], "birefringence": 0.0, "reflectance_below_the_gap": 0.036, "electronic_polarisability_Å3_per_formula_unit": 23.2, "electronic_permittivity_tensor": [[2.16, 0, 0], [0, 2.16, 0], [0, 0, 2.16]], "born_charges_e": [{"site": "Na", "mean": 1.05, "tensor": [[1.05, -0.02, -0.01], [-0.01, 1.05, -0.02], [-0.02, -0.01, 1.05]]}, {"site": "Al", "mean": 2.61, "tensor": [[2.88, 0, 0], [0, 2.47, 0.19], [0, -0.19, 2.47]]}, {"site": "Si", "mean": 3.0, "tensor": [[3.2, 0, 0], [0, 2.9, -0.18], [0, 0.18, 2.9]]}, {"site": "O", "mean": -1.67, "tensor": [[-1.29, 0.09, 0.05], [0.14, -1.9, -0.66], [0, -0.67, -1.82]]}, {"site": "Cl", "mean": -1.01}]}, "measured": ["Measured: refractive index 1.485 (sodalite, at 589 nm).", "Measured: refractive index 1.48 (sodalite, at 589 nm, mineral).", "Measured: refractive index 1.48 (sodalite, at 589 nm, mean index)."], "ground_state": {"method": "r²SCAN", "program": "dft", "energy_above_hull_meV_per_atom": 0, "magnetic_order": "none"}, "notes_on_the_results": {"notes": ["The remaining notes are on the crystal's structure and ground state.", "Learned potentials relaxed some other structures of this formula and put them higher, and DFT didn't calculate them, so one may still be lower."]}, "run_times": {"this_property": ["HSE06 single point (46 atoms, 4 k-points): 13 s on 16 vCPUs (AMD EPYC).", "HSE06 DFPT permittivity and Born charges with their ground state (46 atoms, 4 k-points, further k-points of its own for the field's response): 82 s on 16 vCPUs (AMD EPYC).", "Together these used 25 vCPU-minutes."]}}